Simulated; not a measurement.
{"reaction": "Ta(NEt)Br3 → Ta(NEt)Br2 + Br", "what": "Loss of Br from tribromo(ethylimido)tantalum as a radical, in the gas", "ligands": {"NEt": "ethylimido"}, "about": "Each species is calculated as one uncharged molecule in vacuum, in its lowest form found, whatever its form in a real solid, liquid or vapour. Molecules are chosen to fill series, and some have never been made.", "series": ["Loss of X from Ta(NEt)X3 as a radical, in the gas", "Loss of Br from TaBr3Z (Z doubly bound) as a radical, in the gas"], "method": {"program": "The DFT code, in Gaussian basis sets, with all electrons and scalar relativity (X2C).", "structures": "Shapes, conformers and spins were searched with the learned potential OrbMol-v2. The lowest few of each spin were then relaxed in PBE0-D3(BJ), which also gave the harmonic vibrations. That used x2c-TZVPPall on C and H, and the energies' basis on other atoms.", "energies": "Single points on those structures, each with a search for lower electronic states, in x2c-TZVPPall (quadruple zeta from K on) with added diffuse functions, and with no counterpoise correction. Open shells are unrestricted, and so is a singlet where that lowers it. Each species has the spin that is lowest in ωB97M-V, which is the main method. ωB97M(2) is a double hybrid. Its second-order term can fail badly for a partly filled d shell, above all in the first row.", "CCSD(T)": "On restricted Hartree–Fock orbitals, in x2c-TZVPPall, plus MP2's change on going to x2c-QZVPPall with added diffuse functions. Hf to Hg instead have cc-pwCVTZ-PP and cc-pwCVQZ-PP, with core potentials. The valence is correlated, with any shells just under it, and the rest is frozen. It isn't extrapolated to a complete basis.", "thermal_terms": "An ideal gas at 1 bar, of rigid rotors with PBE0-D3(BJ)'s unscaled harmonic vibrations. The entropy of modes under about 100 cm⁻¹ is damped by Grimme's formula. Only one conformer counts, so entropies and free energies of floppy molecules are rough. All the methods share these terms, and the spin–orbit shift.", "charges_and_bond_orders": "Intrinsic charges and spin populations come from the DFT code's own form of intrinsic atomic orbitals, and bond orders are Wiberg–Mayer indices in similar orbitals.", "spin_orbit_coupling": "Its shift is that of self-consistent two-component PBE0, in a triple-zeta basis with spin–orbit core potentials on heavy atoms. A light degenerate radical has its first-order lowering instead, and a free F, Cl or Br atom has its hydride's shift plus that lowering (an atom's from the DFT code's built-in PBE atom)."}, "check_against_measurements": "On 30 measured transition metals' bond enthalpies (nearly all to F, Cl or methyl, and none of them to Zr or Hf), ωB97M-V is off by a mean of 18 kJ/mol (4.8%), and passes the marks that were set beforehand. Its changes between like molecules are 23% off, and 47 of the 49 clear ones have the right sign. The other methods' mean errors are PBE0-D3(BJ) 3.7%, r²SCAN-D4 6.2%, ωB97M(2) 5.3%, CCSD(T) 3.8% on 25. CCSD(T)'s leaves out 1 case with a free Cu atom or opposed spins, withheld by a rule made after this check showed that such values can be far off.", "check_of_the_search": "Of 139 random reactions that were searched again, with 2.5 times the effort and other random starts, 0 of 263 species and 2 of 32 saddles came out over 4 kJ/mol lower. The largest fall in a barrier was 41 kJ/mol (13%). The reaction enthalpies moved by a mean of 0.1 kJ/mol (0.04%). That leaves out 1 whose repeat hadn't ended.", "products_less_reactants": {"enthalpy_at_298_K_kJ_per_mol": {"ωB97M-V": 393.1, "PBE0-D3(BJ)": 406.2, "r²SCAN-D4": 411.3, "ωB97M(2)": 412.8, "CCSD(T)": 407.8}, "agreement": "The 5 values agree on its sign. They span 20 kJ/mol, or 5% of ωB97M-V's.", "its_parts_kJ_per_mol": {"ωB97M-V electronic energy": 411.5, "spin–orbit shift": -16.3, "PBE0-D3(BJ) zero-point energy": -3.6, "heating to 298 K": 1.5}, "PBE0-D3(BJ)_entropy_at_298_K_J_per_mol_K": 149, "ωB97M-V_Gibbs_energy_at_1_bar_kJ_per_mol": {"298 K": 349, "500 K": 318, "700 K": 287}, "D3(BJ)_dispersion's_part_of_PBE0's_value_kJ_per_mol": 10.9}, "the_broken_bond_in_PBE0-D3(BJ)": {"ligand": "Br", "distances_Å": {"Ta–Br": 2.432}, "bond_order": 0.99, "relaxed_force_constant_N_per_m": 226, "ligand's_intrinsic_charge_e": -0.3, "ligand's_Bader_charge_e": -0.54, "electronic_energy_to_part_the_unrelaxed_fragments_kJ_per_mol": 450, "their_relaxation_afterwards_kJ_per_mol": {"the rest": -27, "the ligand": 0}}, "ceilings_on_the_rate": {"method": "A rough ceiling, as no path was searched: the equilibrium constant, times the rate at which the two products would rejoin if every collision of hard spheres 5 Å across did so, and at most kT/h. A barrier to rejoining, a change of spin or the need to line up makes the real rate lower, perhaps by powers of ten. It's the forward rate alone, in the high-pressure limit, so a small molecule at a reactor's pressure can be far slower, and a surface far faster. The rates aren't checked against measurements, and an error of 10 kJ/mol changes one 8-fold at 300 °C. The methods share their entropies, whose error can be tenfold too, and isn't in the spread.", "200 °C": {"log10_of_the_rate_per_s": {"ωB97M-V": -25.9, "PBE0-D3(BJ)": -27.3, "r²SCAN-D4": -27.9, "ωB97M(2)": -28.0, "CCSD(T)": -27.5}, "spread_across_methods_in_powers_of_ten": 2.2, "in_ωB97M-V": {"set_by": "the products' parting", "ΔH_kJ_per_mol": 393, "log10_of_the_prefactor_of_exp(−ΔH/RT)_per_s": 17.5}}, "300 °C": {"log10_of_the_rate_per_s": {"ωB97M-V": -18.3, "PBE0-D3(BJ)": -19.5, "r²SCAN-D4": -19.9, "ωB97M(2)": -20.1, "CCSD(T)": -19.6}, "spread_across_methods_in_powers_of_ten": 1.8, "in_ωB97M-V": {"set_by": "the products' parting", "ΔH_kJ_per_mol": 392, "log10_of_the_prefactor_of_exp(−ΔH/RT)_per_s": 17.5}}, "400 °C": {"log10_of_the_rate_per_s": {"ωB97M-V": -13.0, "PBE0-D3(BJ)": -14.0, "r²SCAN-D4": -14.4, "ωB97M(2)": -14.5, "CCSD(T)": -14.1}, "spread_across_methods_in_powers_of_ten": 1.5, "in_ωB97M-V": {"set_by": "the products' parting", "ΔH_kJ_per_mol": 392, "log10_of_the_prefactor_of_exp(−ΔH/RT)_per_s": 17.4}}}, "species": [{"species": "Ta(NEt)Br3", "name": "tribromo(ethylimido)tantalum", "formula": "C2H5Br3NTa", "spin": "singlet", "starts_relaxed": {"by the learned potential": 24, "by DFT, until clearly higher": 2}, "in_PBE0-D3(BJ)": {"bonds_to_the_centre": [{"ligand": "NEt", "count": 1, "distances_Å": {"Ta–N": 1.735}, "bond_order": 2.15, "relaxed_force_constant_N_per_m": 835, "ligand's_intrinsic_charge_e": -0.23}, {"ligand": "Br", "count": 3, "distances_Å": {"Ta–Br": 2.432}, "bond_order": 0.99, "relaxed_force_constant_N_per_m": 226, "ligand's_intrinsic_charge_e": -0.3}], "angles_degrees": {"Br–Ta–Br": [112], "Br–Ta–N": [106, 107]}, "centre's_charge_e": {"intrinsic": 1.14, "Bader": 2.32}, "dipole_moment_D": 2.01, "highest_filled_level_eV": -7.78, "orbital_gap_eV": 5.52, "zero_point_energy_kJ_per_mol": 193.2, "entropy_at_298_K_J_per_mol_K": 463, "strongest_harmonic_infrared_bands_[cm⁻¹,km/mol]": [[280, 70], [1353, 84], [1381, 128], [3024, 37], [3139, 40]], "atoms_Å": "Ta 0.000 0.000 0.000; C 2.223 1.229 3.041; C 1.452 1.988 1.974; N 0.791 1.111 1.073; H 1.552 0.598 3.624; H 2.717 1.928 3.717; H 2.982 0.591 2.586; H 2.129 2.632 1.402; H 0.706 2.643 2.438; Br -2.366 0.562 0.043; Br 0.432 -2.230 0.868; Br 0.991 0.339 -2.194"}}, {"species": "Ta(NEt)Br2", "name": "dibromo(ethylimido)tantalum", "formula": "C2H5Br2NTa", "spin": "doublet", "⟨S²⟩_in_ωB97M-V": 0.755, "starts_relaxed": {"by the learned potential": 32, "by DFT, until clearly higher": 3}, "in_PBE0-D3(BJ)": {"bonds_to_the_centre": [{"ligand": "NEt", "count": 1, "distances_Å": {"Ta–N": 1.74}, "bond_order": 2.17, "relaxed_force_constant_N_per_m": 809, "ligand's_intrinsic_charge_e": -0.27}, {"ligand": "Br", "count": 2, "distances_Å": {"Ta–Br": 2.441}, "bond_order": 0.94, "relaxed_force_constant_N_per_m": 214, "ligand's_intrinsic_charge_e": -0.36}], "angles_degrees": {"Br–Ta–Br": [134], "Br–Ta–N": [113]}, "centre's_charge_e": {"intrinsic": 0.99, "Bader": 1.93}, "centre's_intrinsic_spin_population": 1.13, "dipole_moment_D": 1.56, "highest_filled_level_eV": -6.42, "orbital_gap_eV": 3.86, "zero_point_energy_kJ_per_mol": 189.6, "entropy_at_298_K_J_per_mol_K": 436, "strongest_harmonic_infrared_bands_[cm⁻¹,km/mol]": [[286, 52], [1355, 69], [1372, 160], [3026, 36], [3136, 45]], "atoms_Å": "Ta 0.000 0.000 0.000; C -1.801 2.557 -2.450; C -1.692 1.042 -2.461; N -0.933 0.547 -1.363; H -0.812 3.013 -2.505; H -2.283 2.900 -1.533; H -2.389 2.903 -3.302; H -2.689 0.591 -2.427; H -1.227 0.702 -3.393; Br 0.444 1.775 1.616; Br 0.588 -2.367 -0.129"}}, {"species": "Br", "name": "bromine atom", "formula": "Br", "smiles": "[Br]", "spin": "doublet", "⟨S²⟩_in_ωB97M-V": 0.752}], "run_times": ["search over shapes, conformers and spins, with the learned potential OrbMol-v2, 2 runs (11 to 12 atoms): 54 to 63 s each on 4 vCPUs (AMD EPYC).", "PBE0-D3(BJ) relaxations and vibrations, in the DFT code, 2 runs (11 to 12 atoms): 871 to 1,537 s each on 8 vCPUs (AMD EPYC, Intel Xeon).", "single points in four functionals, with PBE0's charges and bond orders, in the DFT code, 2 runs (11 to 12 atoms): 240 to 260 s each on 8 vCPUs (AMD EPYC).", "PBE0-D3(BJ) relaxations and vibrations, in the DFT code (1 atoms): 7 s on 4 vCPUs (Intel Xeon).", "single points in four functionals, with PBE0's charges and bond orders, in the DFT code (1 atoms): 12 s on 4 vCPUs (Intel Xeon).", "PBE0 single points without and with spin–orbit coupling, in the DFT code (12 atoms): 19 s on 8 vCPUs (AMD EPYC).", "CCSD(T) in a triple-zeta basis, and MP2 in a quadruple-zeta one, in the DFT code, 2 runs (11 to 12 atoms): 360 to 1,012 s each on 32 vCPUs (AMD EPYC).", "PBE0 single points without and with spin–orbit coupling, in the DFT code, 2 runs (2 to 11 atoms): 3 to 157 s each on 4 vCPUs (AMD EPYC).", "CCSD(T) in a triple-zeta basis, and MP2 in a quadruple-zeta one, in the DFT code, in which at least one calculation stopped for want of memory (11 atoms): 313 s on 16 vCPUs (AMD EPYC).", "CCSD(T) in a triple-zeta basis, and MP2 in a quadruple-zeta one, in the DFT code (1 atoms): 4 s on 4 vCPUs (AMD EPYC).", "PBE0-D3(BJ) single points of the two unrelaxed fragments, in the DFT code (11 atoms): 57 s on 4 vCPUs (AMD EPYC)."]}